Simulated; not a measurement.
{"formula": "Y3Fe6Al2", "space_group": "Im-3m", "property": "magnetic ground state among collinear orders", "method": {"name": "r²SCAN", "program": "dft", "known_error": "On metals of V to Ni other than oxides and halides in our tests, it told rightly whether a magnet has a net moment or is an antiferromagnet in 82 of 96, made strong magnets' net moments 14% too large on average, and gave moments to 13 of 22 that have no magnetic order. Its competing phases and elements may have used any of our builds. Put on one zero, their energies agreed within 0.13 meV per atom in nine of ten, but about one magnetic run in fifty ended in another state."}, "notes": ["The moments are spins alone, and a site's is that within a sphere whose radius is about 0.4 of its atom's shortest bond.", "Moments that are too large can reverse the polarisation's sign, as they do in iron.", "r²SCAN puts the magnetic metals Cr, Fe and Co too low in energy beside many of their compounds, so one that has been made can seem unstable, most of all where that element is among its competing phases.", "In our tests r²SCAN made most magnetic metals' net moments too large, a few by over half. A weak moment can be several times too large, and even a large one may not be real."], "caution": "Some of these results are doubtful; see the notes after them.", "values": {"magnetic_order": "ferromagnetic", "kind_of_order_is_decided_in_this_method": true, "net_moment_μB_per_formula_unit": 13.23, "magnetisation_T": 0.83, "site_moments_μB": {"Y": -0.17, "Fe": 2.57, "Al": -0.12}, "spin_polarisation_at_fermi_level_percent": -54, "list_of_orders": [{"order": "parallel spins", "energy_meV_per_magnetic_atom": 0}, {"order": "spins opposed in 1/4 of the Fe–Fe pairs at 2.62 Å and 1/3 at 2.89 Å", "energy_meV_per_magnetic_atom": 71}, {"order": "spins opposed in 1/3 of the Fe–Fe pairs at 2.62 Å and none at 2.89 Å", "energy_meV_per_magnetic_atom": 92}, {"order": "spins opposed in 1/3 of the Fe–Fe pairs at 2.62 Å and half at 2.89 Å", "energy_meV_per_magnetic_atom": 120}, {"order": "spins opposed in all of the Fe–Fe pairs at 2.62 Å and none at 2.89 Å", "energy_meV_per_magnetic_atom": 347}]}, "structure": {"cell": {"a": 9.072}, "sites": [["Y", "12e", 0.2767, 0, 0], ["Fe", "24h", 0, 0.3406, 0.3406], ["Al", "8c", 0.25, 0.25, 0.25]], "relaxed_in": "r²SCAN", "starting_structure": "a guess, made by putting other elements into another crystal's structure, and relaxing or resizing it with learned potentials"}, "ground_state": {"method": "r²SCAN", "program": "dft", "energy_above_hull_meV_per_atom": 78}, "notes_on_the_results": {"notes": ["By their coarse meshes of k-points, the list's energies can be several meV off.", "The polarisation is averaged over about 0.1 eV, and is negative since it favours the minority spin.", "This is the lowest state found from 11 collinear starts. The list's distances and energies, per Fe, are from rougher runs with fewer k-points, on the structure relaxed from parallel spins. With the two compared states relaxed and with the full k-points, the best other state (spins opposed in 1/3 of the pairs at 2.62 Å and none at 2.89 Å) lies 32 meV per Fe higher. The list leaves out further states, from +125 up.", "The best other state, which lay at +92 meV per Fe in the rougher runs, has relaxed into a structure that differs from the ground state's by a strain of up to 1.8% and shifts of up to 0.18 Å. A start with parallel spins that is relaxed from there reaches no clearly lower form."]}}